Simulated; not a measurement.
{"formula": "LiBa2GeH", "space_group": "P2_1/m", "property": "refractive index and optical absorption", "method": {"name": "r²SCAN+rVV10 by independent particles, moved to HSE06's gap, without excitons, local fields, phonons or spin–orbit coupling", "program": "dft", "known_error": "In our tests on 54 crystals with direct gaps over 1.2 eV, it missed the refractive index measured below the gap by 3% on average, while Abbe numbers were about a quarter too high, and absorption near the edge was often only half the measured."}, "notes": ["Coordinates of k are in the reciprocal axes of the conventional cell."], "caution": "The crystal's structure or ground state is in some doubt; see the notes after the results.", "structure": {"cell": {"a": 7.224, "b": 4.776, "c": 7.978, "beta": 110.84}, "sites": [["Li", "2e", 0.0686, 0.25, 0.1741], ["Ba", "2e", 0.6531, 0.25, 0.8715], ["Ba", "2e", 0.759, 0.25, 0.4375], ["Ge", "2e", 0.1386, 0.25, 0.8269], ["H", "2e", 0.3472, 0.25, 0.3668]], "relaxed_in": "r²SCAN+rVV10", "starting_structure": "a calculated one from the Alexandria database"}, "values": {"refractive_index_at_long_wavelengths": 3.69, "electronic_permittivity": 13.6, "refractive_index_at_589_nm": 3.54, "refractive_index_at_589_nm_by_polarisation": {"along b": 3.29, "at 22° from c": 3.38, "at 43° from a": 3.93}, "birefringence_at_long_wavelengths": 0.576, "birefringence_at_589_nm": 0.635, "abbe_number": null, "onset_of_direct_absorption_at_1_per_μm_eV": 0.85, "onset_above_band_gap_eV": 0.16, "onset_of_direct_absorption_at_10_per_μm_eV": 1.21, "direct_absorption_at_589_nm_per_μm": 45, "efficiency_of_an_ideal_solar_cell_0.5_μm_thick_by_direct_absorption_percent": 19.6}, "ground_state": {"method": "r²SCAN+rVV10", "program": "dft", "energy_above_hull_meV_per_atom": 49, "magnetic_order": "none"}, "notes_on_the_results": {"notes": ["Every transition is moved up by 0.20 eV, which makes the least direct gap 0.80 eV, as in HSE06. The band gap in HSE06 is 0.68 eV, and without phonons nothing is absorbed between the two.", "The transition across r²SCAN+rVV10's least direct gap, at a point near k = (0.36, 0, −0.46), is weak: its Kane energy 2|p|²/m is 0.09 eV, as a mean over polarisations. The first transition at that point whose mean Kane energy is 1 eV or more lies 1.86 eV higher.", "Some polarisation reaches 1 per μm at 0.81 eV, and at 1.08 eV all of them do, a spread of 0.27 eV. The first polarisation lies along b and the last at 8° from a, 90° apart.", "Up to 8 eV, the mean ε₂, smoothed by 0.1 eV, has a peak of 16 at 1.8 eV.", "Light of 589 nm lies above the direct gap, so the index there is the real part of a complex one, which we haven't tested and which can change fast with the wavelength. The mean index doesn't rise from 656 nm to 486, where it is 3.85 and 2.89, so it has no Abbe number.", "Sunlight (AM1.5G) offers 61.0 mA/cm² above the band gap of 0.68 eV, of which a film 500 nm thick on a mirror, with no reflection at its front, absorbs 52.6 by direct transitions. With only the radiative loss of a perfect absorber with that gap, a film's efficiency would be 19.6%.", "The onsets share the error of HSE06's gap. In our tests on 27 semiconductors to which it gave under 1 eV, HSE06 missed the measured gap by 0.2 eV on average.", "The remaining notes are on the crystal's structure and ground state.", "The crystal's relaxation moved far from the starting structure.", "In r²SCAN+rVV10, a gap as narrow as this crystal's is often half the real one, or less."]}, "run_times": {"this_property": ["HSE06 single point with band energies (10 atoms, 72 k-points, bands at 8 k-points): 29 s on 16 vCPUs (Intel Xeon).", "r²SCAN+rVV10 single point with independent-particle optics (10 atoms, 120 k-points, 60-point k-mesh for the optics, 105 bands, k·p interpolation between the k-points): 56 s on 4 vCPUs (Intel Xeon).", "r²SCAN+rVV10 single point with independent-particle optics (10 atoms, 120 k-points, 1 k-point for the optics, 36 empty bands): 44 s on 4 vCPUs (Intel Xeon).", "Together these used 14 vCPU-minutes."]}}